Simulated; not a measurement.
{"formula": "CaLaFe2O6", "space_group": "P2_1/m", "property": "relaxed structure and formation energy", "method": {"name": "r²SCAN+U (U = 2.5 eV on Fe)", "program": "dft", "known_error": "On oxides and halides with a U in our tests, it missed measured formation enthalpies by 0.03 eV per atom and volumes by 1% on average. Its competing phases and elements may have used any of our builds. Put on one zero, their energies agreed within 0.13 meV per atom in nine of ten, but about one magnetic run in fifty ended in another state."}, "notes": ["A learned potential took the relaxation's first steps, and DFT finished it. No distortion of lower symmetry was looked for, except any that an order of spins or orbitals brings, so the crystal may be unstable against one.", "The hull is built from a list of measured and predicted phases of these elements, in the same method. Most of those were relaxed by a learned potential and then loosely by DFT, which in a few left the potential's cell as it was.", "The energies of the metals with a U, and of O₂, F₂ and Cl₂, each have a shift that is fitted to measured formation enthalpies.", "A label such as Fe1 counts that element's sites, in the structure's order.", "The formation energy is relative to fcc Ca, double hcp La, Fe's fitted energy and O₂'s fitted energy.", "r²SCAN+U can choose the wrong magnetic order, or give one to a crystal that really has none."], "caution": "Some of these results are doubtful; see the notes after them.", "structure": {"cell": {"a": 5.468, "b": 7.714, "c": 5.47, "beta": 90.18}, "sites": [["Ca", "2e", 0.0114, 0.25, 0.467], ["La", "2e", 0.4972, 0.25, 0.9742], ["Fe", "2a", 0, 0, 0], ["Fe", "2d", 0.5, 0, 0.5], ["O", "2e", 0.5767, 0.25, 0.4962], ["O", "2e", 0.938, 0.25, 0.0274], ["O", "4f", 0.2268, 0.0448, 0.7169], ["O", "4f", 0.2863, 0.0288, 0.2187]], "relaxed_in": "r²SCAN+U (U = 2.5 eV on Fe)", "before_relaxation": {"source": "a calculated one from the Open Quantum Materials Database", "space_group": "P2_1/m", "cell": {"a": 5.441, "b": 7.734, "c": 5.47, "beta": 90.12}, "sites": [["Ca", "2e", 0.0088, 0.25, 0.4632], ["La", "2e", 0.4948, 0.25, 0.9679], ["Fe", "2a", 0, 0, 0], ["Fe", "2d", 0.5, 0, 0.5], ["O", "2e", 0.5764, 0.25, 0.5024], ["O", "2e", 0.9361, 0.25, 0.0249], ["O", "4f", 0.2181, 0.0436, 0.716], ["O", "4f", 0.2871, 0.0308, 0.2127]]}}, "values": {"formation_energy_eV_per_atom": -2.531, "energy_above_hull_meV_per_atom": 8, "band_gap_eV": 0.0, "states_at_fermi_level_per_eV_per_atom": 0.05, "unenhanced_sommerfeld_coefficient_mJ_per_K2_per_mol_of_atoms": 0.13, "density_g_per_cm3": 5.57, "volume_Å3_per_atom": 11.53, "magnetic_order": "ferrimagnetic", "kind_of_order_is_decided_in_this_method": true, "net_moment_μB_per_formula_unit": 4.0, "dimensions_of_bonding": 3, "is_polar": false, "nearest_neighbours_Å": {"Fe–O": 1.94, "Ca–O": 2.38, "La–O": 2.43}, "neighbours": {"Ca": "10 O at 2.38 to 3.09 Å [2 more O at 3.20 Å]", "La": "9 O at 2.43 to 2.89 Å [1 more O at 3.07 Å]", "Fe1": "6 O (2 at 1.96, 2 at 1.98 and 2 at 2.02 Å) [FeO₆ octahedron]", "Fe2": "6 O (4 at 1.94 and 2 at 1.97 Å) [FeO₆ octahedron]", "O1 and O4": "2 Fe at 1.94 to 1.98 Å (155 to 160° apart), 1 Ca at 2.38 to 2.65 Å and 2 La at 2.46 to 2.89 Å", "O2 and O3": "2 Fe at 1.94 to 2.02 Å (156 to 158° apart), 1 La at 2.43 to 2.58 Å and 2 Ca (1 at 2.40 to 2.44 and 1 at 2.81 to 3.09 Å)"}, "shortest_distances_of_other_pairs_Å": {"Ca–Fe": 3.2, "La–Fe": 3.23, "Ca–La": 3.79, "Fe–Fe": 3.86, "La–La": 3.87, "Ca–Ca": 3.88}, "lowest_mixture_of_other_formulas": [{"formula": "CaFeO3", "space_group": "Pnma", "share_of_atoms": 0.5, "formation_energy_eV_per_atom": -2.231, "structure_is_from": "the Materials Project"}, {"formula": "LaFeO3", "space_group": "Pnma", "share_of_atoms": 0.5, "formation_energy_eV_per_atom": -2.848, "structure_is_from": "the Materials Project"}], "energy_above_that_mixture_meV_per_atom": 8}, "measured": ["Measured on CaLaFe2O6 (P-1): volume 12.11 Å³/atom (diffraction)."], "notes_on_the_results": {"notes": ["The states at the Fermi level are averaged over about 0.1 eV. Its bands overlap so little that this average may be what gives it most of them, so they and the Sommerfeld coefficient are only rough.", "Through its 10 O, Ca shares faces with 2 La and 4 Fe, edges with 2 Ca, 2 La and 4 Fe, and corners with 4 Ca and 4 La. Through its 9 O, La shares faces with 2 Ca and 2 Fe, edges with 2 Ca, 2 La and 6 Fe, and corners with 4 Ca and 2 La. Through its 6 O, Fe1 shares faces with 2 Ca, edges with 2 Ca and 4 La, and corners with 6 Fe (Fe–O–Fe 156 to 160°). Through its 6 O, Fe2 shares faces with 2 Ca and 2 La, edges with 2 Ca and 2 La, and corners with 6 Fe (Fe–O–Fe 155 to 160°).", "Another structure of this formula, one from the Materials Project in space group Pmn2_1, is level with the crystal, and has nearly the same volume.", "The relaxed crystal is itself among the listed phases, and the Materials Project or the COD lists a sample in its space group.", "In its magnetic order, a distortion strains the crystal by up to 0.3% and shifts atoms by up to 0.07 Å, which is averaged out in the structure that is given. Before that averaging, half of Fe2 has 6 O (2 at 1.90, 2 at 1.92 and 2 at 1.93 Å) and half has 6 O (2 at 1.95, 2 at 1.96 and 2 at 2.04 Å); half of Fe1 has 6 O (2 at 1.91, 2 at 1.99 and 2 at 2.04 Å) and half has 6 O (2 at 1.97, 2 at 2.00 and 2 at 2.02 Å).", "Occupations of the d shells' natural orbitals, out of 1 for each spin, with U = 2.5 eV on Fe: Fe1, majority 1.00 × 3, 0.97, 0.95 and minority 0.30, 0.25, 0.12 × 2, 0.10; half of Fe2, majority 1.00 × 3, 0.85, 0.81 and minority 0.34, 0.32, 0.18, 0.16, 0.15; half of Fe2, majority 1.00 × 3, 0.97, 0.94 and minority 0.31, 0.25, 0.12 × 2, 0.10.", "The electrons with a U may settle in several states, and this is the lowest that a search found in this cell.", "It has no gap, as the valence and conduction bands overlap, by at least 0.17 eV.", "The crystal comes out as a metal with its U, which suits insulators: a U favours moments, and an order of charges or orbitals that would open a gap can be missed."]}, "run_times": {"relaxation_and_ground_state": ["The learned potential PET-OMat, first guess at the structure, which DFT may not use (20 atoms): 11 s on 4 vCPUs (AMD EPYC).", "r²SCAN+U single point, 10 runs (20 atoms): from 14 s (24 k-points, spin-polarised, light settings) to 41 s (36 k-points, spin-polarised) on 4 vCPUs, summing to 3.6 min.", "r²SCAN+U single point, 46 runs (spin-polarised): from 9 s (20 atoms, 36 k-points) to 1.8 min (40 atoms, 196 k-points) on 16 vCPUs, summing to 20 min.", "r²SCAN+U search for the lowest filling of the orbitals, 3 runs (20 atoms, 12 k-points, spin-polarised, light settings): 20 s to 3.6 min each on 4 vCPUs (Intel Xeon), summing to 4.5 min.", "r²SCAN+U relaxation, 12 runs (spin-polarised): from 45 s (20 atoms, 180 k-points, 6 steps) to 2.8 min (40 atoms, 196 k-points, 5 steps) on 16 vCPUs (AMD EPYC), summing to 17 min.", "r²SCAN+U single point with band energies, 4 runs (20 atoms, 392 k-points, spin-polarised): from 46 s (bands at 30 k-points) to 79 s (bands at 436 k-points) on 16 vCPUs (AMD EPYC), summing to 3.7 min.", "Together these used 11 vCPU-hours."]}}